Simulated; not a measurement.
{"formula": "Ca2ZnSb2", "space_group": "Cmc2_1", "property": "electric field gradients and quadrupole couplings", "method": {"name": "r²SCAN+rVV10", "program": "dft", "known_error": "In our tests on 74 crystals, 83 quadrupole couplings of various elements lay typically 10% from the measured ones, and within 25% four times in five, though small ones can be far off."}, "notes": ["The gradients are for atoms at rest. Vzz is the tensor's principal value of largest size. A coupling is the size of eQVzz/h, for the isotope's tabulated quadrupole moment Q (Stone, IAEA, INDC(NDS)-0833, 2021). A site's number counts its element's sites in the structure's order.", "Spin–orbit coupling is left out, which can move the gradients at and beside Sb. In our tests it moved some heavy elements' by next to nothing, and Bi's in Bi₂Se₃ by over half.", "The remaining notes are on the crystal's structure and ground state.", "With spin–orbit coupling a gap in r²SCAN+rVV10 is usually too narrow, so it needn't be nearer the real one than the gap without."], "caution": "Some of these results are doubtful; see the notes after them.", "structure": {"cell": {"a": 4.513, "b": 16.926, "c": 7.263}, "sites": [["Ca", "4a", 0, 0.02, 0], ["Ca", "4a", 0, 0.2028, 0.3053], ["Zn", "4a", 0, 0.4088, 0.159], ["Sb", "4a", 0, 0.1689, 0.7519], ["Sb", "4a", 0, 0.4319, 0.7804]], "relaxed_in": "r²SCAN+rVV10", "starting_structure": "a calculated one from the Open Quantum Materials Database"}, "values": {"sites": {"Ca1": {"Vzz_1e21_V_per_m2": 1.0, "asymmetry": 0.22, "isotope": "43Ca", "quadrupole_coupling_size_MHz": 0.989, "highest_NQR_line_MHz": 0.211}, "Ca2": {"Vzz_1e21_V_per_m2": 1.75, "asymmetry": 0.07, "isotope": "43Ca", "quadrupole_coupling_size_MHz": 1.72, "highest_NQR_line_MHz": 0.369}, "Zn": {"Vzz_1e21_V_per_m2": 2.04, "asymmetry": 0.7, "isotope": "67Zn", "quadrupole_coupling_size_MHz": 6.02, "highest_NQR_line_MHz": 1.67}, "Sb1": {"Vzz_1e21_V_per_m2": -15.4, "asymmetry": 0.44, "Vzz_axis": "at 84° to its shortest bond (to Zn)", "isotope": "121Sb", "quadrupole_coupling_size_MHz": 202, "highest_NQR_line_MHz": 58.4}, "Sb2": {"Vzz_1e21_V_per_m2": 15.4, "asymmetry": 0.87, "Vzz_axis": "at 41° to its shortest bond (to Zn)", "isotope": "121Sb", "quadrupole_coupling_size_MHz": 202, "highest_NQR_line_MHz": 54.6}}}, "ground_state": {"method": "r²SCAN+rVV10", "program": "dft", "energy_above_hull_meV_per_atom": 0, "magnetic_order": "none"}, "notes_on_the_results": {"notes": ["By Löwdin's projections, Sb1's p orbital along the axis of Vzz holds 1.53 electrons, and the two across it 1.43 each on average; Sb2's p orbital along the axis of Vzz holds 1.38 electrons, and the two across it 1.46 each on average. These counts move charge from anions to cations, so they compare only between sites with like neighbours, and to about 0.03 electron. In our tests an imbalance of under 0.2 electron followed the gradient poorly.", "Where the asymmetry is near 1, Vzz's sign and axis say little.", "The remaining notes are on the crystal's structure and ground state.", "In r²SCAN+rVV10, a gap as narrow as this crystal's is often half the real one, or less."]}, "run_times": {"this_property": ["r²SCAN+rVV10 single point with electric field gradients (10 atoms, 160 k-points): 35 s on 4 vCPUs (AMD EPYC).", "r²SCAN+rVV10 single point (10 atoms, 160 k-points): 64 s on 4 vCPUs (AMD EPYC).", "Together these used 6.6 vCPU-minutes."]}}